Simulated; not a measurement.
{"formula": "AlCr3VSe8", "space_group": "R3m", "property": "electronic permittivity and Born charges", "method": {"name": "HSE06 perturbation theory, with the ions held, on the structure from r²SCAN", "program": "dft", "known_error": "In our tests of HSE06 on 15 magnetic insulators, beside four in which it gave no value or didn't finish, the electronic permittivity was typically 6% from the measured one, and no crystal's mean error was much over 10%, except in two compounds of Eu, whose values were 20 and 51% too high."}, "notes": ["HSE06, or a U, can also open a gap in a crystal that is really a metal, and an insulator's response then doesn't apply to it.", "The remaining notes are on the crystal's structure and ground state.", "Without a U, r²SCAN can turn an insulating sulfide or selenide with moments into a metal, as r²SCAN did GaV₄S₈ in our tests, though most such metals had no gap in HSE06 either.", "r²SCAN can give a metal moments that are too large, or that the real one lacks, and can choose the wrong order."], "caution": "Some of these results are doubtful; see the notes after them.", "values": {"electronic_permittivity": null, "refractive_index": null, "principal_refractive_indices": null, "birefringence": null, "reflectance_below_the_gap": null, "electronic_polarisability_Å3_per_formula_unit": null, "electronic_permittivity_tensor": null, "born_charges_e": null}, "structure": {"cell": {"a": 7.368, "c": 17.873}, "sites": [["Al", "3a", 0, 0, 0], ["Cr", "9b", 0.1578, 0.8422, 0.4587], ["V", "3a", 0, 0, 0.6047], ["Se", "3a", 0, 0, 0.3781], ["Se", "3a", 0, 0, 0.8659], ["Se", "9b", 0.1534, 0.8466, 0.7079], ["Se", "9b", 0.1687, 0.8313, 0.2037]], "relaxed_in": "r²SCAN", "starting_structure": "a guess, made by putting other elements into another crystal's structure, and relaxing or resizing it with learned potentials"}, "ground_state": {"method": "r²SCAN", "program": "dft", "energy_above_hull_meV_per_atom": 18, "magnetic_order": "ferromagnetic"}, "notes_on_the_results": {"notes": ["No permittivity is given. In HSE06 this magnet came out with no gap, or almost none. Its states weren't searched in that functional, so that needn't be the lowest.", "The crystal has no gap in r²SCAN, and a separate run found one of 0.25 eV in HSE06. That gap is from a start with the d or f orbitals filled another way, which ends 4 meV per atom below the usual start, with no atom moved. A run from such a start needn't keep the magnetic order.", "The remaining notes are on the crystal's structure and ground state.", "The gap depends on the magnetic order: on the k-points of the final runs in r²SCAN, an order with opposed spins at +5.9 meV per Cr or V atom has a gap of about 0.5 eV, where the given order has none.", "The V ions lie on a symmetry axis and, by a rough count from the net moment, may have their d level partly filled, and no run started from a Jahn–Teller distortion that alternates from ion to ion. So r²SCAN could have missed a gap that needs such a distortion, or an order of the orbitals or charges.", "The ground state's Fermi level lies about 0.2 eV above a gap of about 0.3 eV, with 1 electron between them for every 13 atoms."]}, "run_times": {"this_property": ["HSE06 single point (13 atoms, 3×3×3 k-mesh, spin-polarised): 47 s on 16 vCPUs (AMD EPYC)."]}}